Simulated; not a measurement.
{"formula": "C14H18Br4GeN2", "space_group": "Cmce", "property": "relaxed structure and formation energy", "method": {"name": "r²SCAN+rVV10", "program": "dft", "known_error": "On molecular and organic crystals with hydrogen in our tests, none with a Hubbard U, it put 14 formation energies 0.1 eV per atom below their measured enthalpies, and made volumes 5% too small, on average. Its competing phases and elements may have used any of our builds. Put on one zero, their energies agreed within 0.13 meV per atom in nine of ten, but about one magnetic run in fifty ended in another state."}, "notes": ["The hull is built from a list of measured and predicted phases of these elements, in the same method. Most of those were relaxed by a learned potential and then loosely by DFT, which in a few left the potential's cell as it was.", "The formation energy leaves out zero-point energy, which matters with so much hydrogen.", "The cohesive energy is relative to free atoms, and not to free molecules.", "An organic compound can lie far above the hull and still keep, since its bonds change only over high barriers.", "The groups are judged by their atoms' distances, and leave out bonds to metals.", "A label such as H1 counts that element's sites, in the structure's order.", "Our list of phases has no other structure of this formula, so none was compared.", "In a crystal of molecules, the gap in r²SCAN+rVV10 was typically 35 to 45% narrower than by G₀W₀ in our tests."], "structure": {"cell": {"a": 7.401, "b": 17.731, "c": 13.15}, "sites": [["N", "8f", 0, 0.0681, 0.1306], ["H", "8f", 0, 0.0239, 0.7728], ["H", "8f", 0, 0.0535, 0.3837], ["H", "8f", 0, 0.1653, 0.0445], ["H", "8f", 0, 0.1737, 0.4626], ["H", "8f", 0, 0.2101, 0.6103], ["H", "16g", 0.1175, 0.1989, 0.7261], ["H", "16g", 0.1181, 0.2454, 0.3951], ["Ge", "4a", 0, 0, 0], ["C", "8f", 0, 0.037, 0.2233], ["C", "8f", 0, 0.081, 0.3101], ["C", "8f", 0, 0.1435, 0.1214], ["C", "8f", 0, 0.1592, 0.3022], ["C", "8f", 0, 0.1913, 0.2046], ["C", "8f", 0, 0.2081, 0.3943], ["C", "8f", 0, 0.2252, 0.6904], ["Br", "16g", 0.2362, 0.0796, 0.9235]], "relaxed_in": "r²SCAN+rVV10", "before_relaxation": {"source": "a measured one from the Crystallography Open Database", "space_group": "Cmce", "cell": {"a": 7.477, "b": 17.942, "c": 13.194}, "sites": [["N", "8f", 0, 0.0679, 0.1297], ["H", "8f", 0, 0.0153, 0.7691], ["H", "8f", 0, 0.0593, 0.3737], ["H", "8f", 0, 0.1631, 0.0544], ["H", "8f", 0, 0.1755, 0.455], ["H", "8f", 0, 0.2152, 0.6144], ["H", "16g", 0.1068, 0.2051, 0.7185], ["H", "16g", 0.1067, 0.2387, 0.3941], ["Ge", "4a", 0, 0, 0], ["C", "8f", 0, 0.0374, 0.2236], ["C", "8f", 0, 0.0819, 0.3085], ["C", "8f", 0, 0.1423, 0.1207], ["C", "8f", 0, 0.1588, 0.301], ["C", "8f", 0, 0.1905, 0.2025], ["C", "8f", 0, 0.207, 0.3943], ["C", "8f", 0, 0.2267, 0.687], ["Br", "16g", 0.2319, 0.0776, 0.924]]}}, "values": {"formation_energy_eV_per_atom": -0.175, "energy_above_hull_meV_per_atom": 136, "cohesive_energy_eV_per_atom": 4.52, "band_gap_eV": 2.26, "gap_is_direct": true, "least_direct_gap_eV": 2.26, "density_g_per_cm3": 2.33, "volume_Å3_per_atom": 11.06, "magnetic_order": "none", "covalent_groups_of_non_metals_per_formula_unit": {"C7H9N": 2}, "dimensions_of_bonding": 0, "is_polar": false, "nearest_neighbours_Å": {"H–C": 1.08, "N–C": 1.34, "C–C": 1.38, "N–Ge": 2.1, "Ge–Br": 2.46}, "neighbours": {"N": "2 C at 1.34 Å (120° apart) and 1 Ge at 2.10 Å", "H1, H2, H3, H4, H5, H6 and H7": "1 C at 1.08 to 1.10 Å", "Ge": "2 N at 2.10 Å (180° apart) and 4 Br at 2.46 Å [GeN₂Br₄ octahedron]", "C1 and C3": "1 H at 1.08 Å, 1 N at 1.34 Å and 1 C at 1.38 Å (N–C–C 121 to 123°)", "C2": "1 H at 1.08 Å and 2 C at 1.38 and 1.39 Å (C–C–C 120°)", "C4 and C5": "3 C at 1.38 to 1.49 Å", "C6 and C7": "3 H at 1.09 to 1.10 Å and 1 C at 1.49 Å", "Br": "1 Ge at 2.46 Å"}, "lowest_mixture_of_other_formulas": [{"formula": "CH4", "space_group": "I-43m", "share_of_atoms": 0.321, "formation_energy_eV_per_atom": -0.258, "structure_is_from": "the Materials Project"}, {"formula": "NH4Br", "space_group": "P-43m", "share_of_atoms": 0.308, "formation_energy_eV_per_atom": -0.6, "structure_is_from": "the Materials Project"}, {"formula": "C", "share_of_atoms": 0.295}, {"formula": "GeBr2", "space_group": "P2_1/c", "share_of_atoms": 0.077, "formation_energy_eV_per_atom": -0.563, "structure_is_from": "the Materials Project"}], "energy_above_that_mixture_meV_per_atom": 136}, "measured": ["Measured at 173 K: a = 7.477 Å, b = 17.942 Å and c = 13.194 Å (Bolte et al., Acta Crystallographica C, 2000; COD 2011554). The relaxed volume is 2.5% smaller. In the measured cell, the relaxed fractional coordinates put every atom but H within 0.06 Å of its measured place, and every H within 0.17 Å. A measured place of H is often rough, above all where it was found with X-rays, which hardly see H and put it too near the atom that it is bonded to."], "notes_on_the_results": {"notes": ["DFT reaches this structure both by itself and after a learned potential has taken the relaxation's first steps. No distortion of lower symmetry was looked for, except any that an order of spins or orbitals brings, so the crystal may be unstable against one.", "The strongest bonds, judged by their lengths, form separate GeC₁₄N₂H₁₈Br₄ groups, and the shortest contact between those is H–H at 2.05 Å. Between atoms other than H it is C–Br at 3.57 Å.", "The formation energy is relative to N₂ molecules, H₂ molecules, diamond Ge, graphite and solid Br₂.", "No moments survive from a start with parallel spins.", "The band gap is direct, at the zone-boundary point k = (0, 1, 0). Here k is in the reciprocal axes of the conventional cell."]}, "run_times": {"relaxation_and_ground_state": ["The learned potential PET-MAD, first guess at the structure, which DFT may not use (78 atoms): 46 s on 4 vCPUs (AMD EPYC).", "r²SCAN+rVV10 single point, 2 runs (78 atoms, 12 k-points, spin-polarised): 26 to 29 s each on 16 vCPUs (Intel Xeon).", "r²SCAN+rVV10 relaxation, 4 runs (78 atoms): from 13 s (12 k-points, 8 steps) to 70 s (75 k-points, 2 steps) on 16 vCPUs, summing to 2.0 min.", "r²SCAN+rVV10 single point with band energies, 2 runs (78 atoms, 12 k-points): 5 s (bands at 4 k-points) and 32 s (bands at 39 k-points) on 16 vCPUs.", "Together these used 59 vCPU-minutes."]}}